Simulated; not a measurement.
{"formula": "CaGaAl2", "space_group": "Pnma", "property": "optical response and colour of a metal", "method": {"name": "r²SCAN", "program": "dft", "known_error": "In our tests on 21 metals, its reflectance near 633 nm missed the measured one by 4 percentage points in the median, but by 19 to 28 in copper, TiN and AuAl₂, and in an earlier test by 38 in VN."}, "notes": ["The spectrum is that of independent particles, without local fields or spin–orbit coupling. The free electrons' damping isn't calculated, but taken as 0.1 eV. The transitions between bands are smeared by 0.1 eV, and their lifetimes, which would smooth peaks and dips, are left out.", "A reflectance is a flat surface's at normal incidence, and the colour is that of its mirror reflection in daylight. They and ε are means over polarisations. The film is free-standing and has that mean ε, and the sunlight is AM1.5G. The sphere is far smaller than the wavelength, and a value for a range is a mean over photon energy.", "The lowest plasmon is taken as the first energy at which ε₁ rises through zero with an ε₂ under 2, or under 5 if that zero is sharp. The strongest peak of energy loss can lie far higher. Over 8 eV ε₁ often grazes zero, so the plasmon can be many eV wide, and another zero could have counted. Its energy hasn't been tested against measurement."], "values": {"unscreened_plasma_energy_of_free_electrons_eV": 3.23, "least_unscreened_plasma_energy_over_polarisations_eV": 1.84, "polarisation_of_plasmon_and_onset": "along b", "lowest_plasmon_eV": 13.21, "interband_onset_eV": null, "reflectance_percent": {"450 nm": 58, "550 nm": 56, "633 nm": 53, "650 nm": 52}, "permittivity_at_633_nm": {"ε1": 8.7, "ε2": 24}, "interband_ε2": {"0.5 eV": 27, "0.75 eV": 19, "1 eV": 34, "1.25 eV": 22, "1.5 eV": 23, "2 eV": 24, "3 eV": 21, "5 eV": 5.7}, "colour_CIELAB": {"L*": 79, "a*": -2, "b*": -2, "C*": 3}, "sunlight_absorbed_by_an_opaque_piece_percent": 44, "daylight_through_a_10_nm_film_percent": 17, "width_of_hyperbolic_range_eV": 0.11, "absorption_of_a_small_sphere_in_water_um2_per_um3": {"400 to 700 nm": 10, "700 to 1350 nm": 4.6}, "mean_interband_ε2_from_800_to_2500_nm": 24}, "structure": {"cell": {"a": 7.442, "b": 4.147, "c": 11.286}, "sites": [["Ca", "4c", 0.1327, 0.25, 0.1364], ["Ga", "4c", 0.1833, 0.25, 0.8545], ["Al", "4c", 0.0283, 0.25, 0.6577], ["Al", "4c", 0.1597, 0.25, 0.4401]], "relaxed_in": "r²SCAN", "starting_structure": "a calculated one from the Alexandria database"}, "ground_state": {"method": "r²SCAN", "program": "dft", "energy_above_hull_meV_per_atom": 21, "magnetic_order": "none"}, "notes_on_the_results": {"notes": ["The free electrons' plasma energy is 3.23 eV (1.8 along a, 4.8 along b and 2.2 along c). The plasmon is given for light polarised along b, where the crystal conducts best. That polarisation's ε₁ first rises through zero at 1.14 eV, but with an ε₂ of 17 that is too damped to count as a plasmon. The lowest zero that is sharp, or has little loss, is the plasmon at 13.21 eV.", "Up to 8 eV, the mean ε₂ of the transitions between bands has local peaks of 34 at 1.0 eV and 27 at 2.3 eV. For light polarised along b, the ε₂ of the transitions between bands is already over 1 at 0.3 eV, the lowest energy that is looked at, so no onset is given. A clear window, in which it stays under 1 just above the plasmon, is looked for only where the plasmon lies under 5 eV.", "At 633 nm, depending on the polarisation, it reflects 53% along a, 57% along b and 48% along c, a contrast of 8 points by the unrounded values.", "The absorption of a small sphere of it in water has no strong, clear peak between 0.5 and 5 eV, but rises to 79 μm² per μm³ by 5 eV. The sphere's plasmon needs ε₁ near −3.5 and a small ε₂.", "From 0.61 eV to 0.72 eV the crystal is hyperbolic: ε₁ is negative for one polarisation and positive for another, and in both larger in size than ε₂. The loss matters least at 0.67 eV, where ε is 21 + 21i along a, −33 + 26i along b and 25 + 19i along c. Its lower end is set by the positive ε₁, and just beyond it ε is 19 + 20i along c. Its upper end is set by the negative ε₁, and just beyond it ε is −23 + 23i along b."]}, "run_times": {"this_property": ["r²SCAN single point with independent-particle optics (16 atoms, 180 k-points, 90-point k-mesh for the optics, 179 bands, k·p interpolation between the k-points): 47 s on 16 vCPUs (AMD EPYC)."]}}